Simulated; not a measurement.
{"formula": "ZrTi2InN", "space_group": "P4/mmm", "property": "optical response and colour of a metal", "method": {"name": "r²SCAN", "program": "dft", "known_error": "In our tests on 21 metals, its reflectance near 633 nm missed the measured one by 4 percentage points in the median, but by 19 to 28 in copper, TiN and AuAl₂, and in an earlier test by 38 in VN."}, "notes": ["The spectrum is that of independent particles, without local fields or spin–orbit coupling. The free electrons' damping isn't calculated, but taken as 0.1 eV. The transitions between bands are smeared by 0.1 eV, and their lifetimes, which would smooth peaks and dips, are left out.", "A reflectance is a flat surface's at normal incidence, and the colour is that of its mirror reflection in daylight. They and ε are means over polarisations. The film is free-standing and has that mean ε, and the sunlight is AM1.5G. The sphere is far smaller than the wavelength, and a value for a range is a mean over photon energy. The dip is the lowest clear local minimum from 390 to 750 nm, and its place is only rough.", "These are the figures of the magnetic order that is given, and can change much with that order. The plasma energy and colour can be far off if the moments are false.", "The lowest plasmon is taken as the first energy at which ε₁ rises through zero with an ε₂ under 2, or under 5 if that zero is sharp. The strongest peak of energy loss can lie far higher. Over 8 eV ε₁ often grazes zero, so the plasmon can be many eV wide, and another zero could have counted. Its energy hasn't been tested against measurement."], "caution": "The crystal's structure or ground state is in some doubt; see the notes after the results.", "structure": {"cell": {"a": 4.173, "c": 4.59}, "sites": [["Zr", "1a", 0, 0, 0], ["Ti", "2e", 0, 0.5, 0.5], ["In", "1c", 0.5, 0.5, 0], ["N", "1b", 0, 0, 0.5]], "relaxed_in": "r²SCAN", "starting_structure": "a calculated one from the Alexandria database"}, "values": {"unscreened_plasma_energy_of_free_electrons_eV": 1.86, "polarisation_of_plasmon_and_onset": "none, as they are those of the mean ε", "lowest_plasmon_eV": 16.3, "interband_onset_eV": null, "reflectance_percent": {"450 nm": 53, "550 nm": 55, "633 nm": 50, "650 nm": 48}, "permittivity_at_633_nm": {"ε1": 13, "ε2": 21}, "dip_in_reflectance": {"wavelength_nm": 700, "reflectance_percent": 46}, "interband_ε2": {"0.5 eV": 56, "0.75 eV": 38, "1 eV": 29, "1.25 eV": 22, "1.5 eV": 19, "2 eV": 23, "3 eV": 14, "5 eV": 6.8}, "colour_CIELAB": {"L*": 78, "a*": -3, "b*": 1, "C*": 4}, "sunlight_absorbed_by_an_opaque_piece_percent": 47, "daylight_through_a_10_nm_film_percent": 18, "width_of_hyperbolic_range_eV": null, "absorption_of_a_small_sphere_in_water_um2_per_um3": {"400 to 700 nm": 13, "700 to 1350 nm": 5.4}, "mean_interband_ε2_from_800_to_2500_nm": 31}, "ground_state": {"method": "r²SCAN", "program": "dft", "energy_above_hull_meV_per_atom": 59, "magnetic_order": "antiferromagnetic"}, "notes_on_the_results": {"notes": ["The free electrons' plasma energy is 1.86 eV (1.8 across c and 1.9 along c). The mean ε₁ first rises through zero at 0.14 eV, but with an ε₂ of 150 that is too damped to count as a plasmon. The lowest zero that is sharp, or has little loss, is the plasmon at 16.30 eV.", "Up to 8 eV, the mean ε₂ of the transitions between bands has local peaks of 26 at 2.2 eV and 10 at 5.7 eV. It is already over 1 at 0.3 eV, the lowest energy that is looked at, so no onset is given. A clear window, in which it stays under 1 just above the plasmon, is looked for only where the plasmon lies under 5 eV.", "Between 0.5 and 5 eV, a small sphere of it in water absorbs with its most prominent peak at 4.76 eV, where its cross-section for each volume is 58 μm² per μm³ and ε is −2.0 + 7.6i for the polarisation that absorbs most. The sphere's plasmon needs ε₁ near −3.5 and a small ε₂.", "From 3.08 eV to 4.10 eV, ε₁ is negative for one polarisation and positive for another, and that is the widest of several such stretches. But to count as hyperbolic it has to be larger in size than ε₂ in both, and no such range is 0.05 eV wide. Within that stretch it comes nearest at 3.52 eV, where ε is −2.1 + 11i across c and 2.7 + 11i along c.", "The order of its spins splits polarisations that the structure makes alike, so its contrast between polarisations and any hyperbolic range may owe something to that order, and aren't given as values.", "The remaining notes are on the crystal's structure and ground state.", "Only some starts reach its moments, and DFT often gives such a metal moments that the real one lacks, so this one's may not be real."]}, "run_times": {"this_property": ["r²SCAN single point with independent-particle optics (10 atoms, 576 k-points, 288-point k-mesh for the optics, 134 bands, k·p interpolation between the k-points, spin-polarised): 69 s on 16 vCPUs (AMD EPYC)."]}}